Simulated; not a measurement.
{"molecule": "VH4", "what": "The cross section and rate for the ionisation of vanadium tetrahydride by electrons, with its polarisability, in the gas", "formula": "H4V", "about": "Each species is calculated as one molecule in vacuum, in its lowest form found. Molecules are chosen to fill series, and some have never been made.", "series": ["The ions of MH4, in the gas", "The ions of VX4, in the gas", "The ions of VHₙ, in the gas", "The ions of VH₄₋ₙEtₙ, in the gas", "The ions of VH₄₋ₙ(vinyl)ₙ, in the gas", "The ions of VH₄₋ₙ(NHMe)ₙ, in the gas"], "method": {"structure": "The lowest form found of the neutral, a doublet, from starts that the learned potential OrbMol-v2 proposed. It was relaxed in ωB97X-D3(BJ), in PySCF.", "cross_section": "The binary-encounter-Bethe (BEB) model of Kim and Rudd (Phys. Rev. A 50, 3954), a formula with no fitted constant, on the binding and kinetic energies of Hartree–Fock orbitals from PySCF 2.15.1. Those are in def2-TZVP. The level with the largest share (99%) of the orbital that ωB97X-D3(BJ)'s ion lacks is moved to ωB97M-V's vertical ionisation energy, as is any that lies above that, and the others keep Hartree–Fock's energies, which are often too deep. The rates depend strongly on those levels, so they're rougher than the peak. It's the total over all the ions that a collision gives, but leaves out excitation followed by autoionisation. Orbitals of like energies are listed together. Atoms beyond Ne have that basis uncontracted, and SBKJC core potentials, after Huo and Kim (Chem. Phys. Lett. 319, 576). Ionisation from those cores is left out.", "on_G₀W₀'s_levels": "The same sum, on ωB97X-D3(BJ)'s orbitals in that basis, with their binding energies from PySCF's G₀W₀ (density-fitted, by analytic continuation), and with no level moved. Each estimates a band of the photoelectron spectrum, without spin–orbit coupling, though beyond about 20 eV a real band often breaks up into satellites. Levels that DFT puts deeper than 40 eV only keep DFT's energies, and are marked so. A level's make-up is Löwdin's, in the free atoms' orbitals. Each spin has levels of its own, which only roughly stand for the ion's multiplets.", "dipole_and_polarisability": "ωB97M-V without its VV10 term, in PySCF, with all electrons in x2c-TZVPPall and diffuse functions. The polarisability is the electronic part alone, from the dipole in small static fields."}, "checks_against_measurements": ["On 1 measured peak cross section of a transition metal's compound, BEB on Hartree–Fock's levels is off by 0.30 Å² (2.0%), but that is too few to judge. BEB on G₀W₀'s levels is off by 9.7%.", "The rates, and the cross sections away from the peak, aren't checked.", "On 23 measured first photoelectron bands of transition metals' compounds (mostly closed shells), G₀W₀ is off by a mean of 0.25 eV (2.6%) and at most 0.7 eV, which passes the limit of 5% that was set beforehand. Their deeper levels aren't checked.", "On 16 measured polarisabilities (of hydrides, halides, three metallocenes and OsO4), ωB97M-V is off by a mean of 0.31 Å³ (3.6%), which passes the limit of 6% that was set beforehand, as do its trends. It had no case like this one, so this counts as unchecked."], "vertical_ionisation_energy_eV": {"ωB97M-V": 9.45, "PBE0-D3(BJ)": 9.49, "r²SCAN-D4": 9.34, "B2GP-PLYP-D3(BJ)": 9.2, "CCSD(T)": 9.18}, "Hartree–Fock_orbitals_[binding_eV,kinetic_eV,electrons]": [[11.5, 36.7, 1], [12.6, 13.4, 1], [12.6, 26.0, 3], [13.2, 64.6, 2], [14.2, 13.6, 1], [15.5, 135.5, 1, "moved to the ionisation energy"], [55.0, 75.0, 2], [56.4, 75.3, 1], [59.3, 75.4, 1], [60.5, 75.6, 2], [88.7, 41.3, 1], [92.5, 41.4, 1]], "BEB_cross_section_Å²": {"10 eV": 0.0135, "12 eV": 0.0902, "15 eV": 0.848, "20 eV": 2.34, "30 eV": 4.12, "50 eV": 5.3, "70 eV": 5.49, "100 eV": 5.31, "200 eV": 4.26, "500 eV": 2.55, "1000 eV": 1.57}, "its_peak": {"eV": 70, "Å²": 5.49}, "BEB_rate_coefficient_for_Maxwellian_electrons_m³_per_s": {"kT = 2 eV": {"value": 1.1e-16, "with_the_methods'_highest_and_lowest_ionisation_energies": [1.1e-16, 1.2e-16]}, "kT = 3 eV": {"value": 1.1e-15, "with_the_methods'_highest_and_lowest_ionisation_energies": [1.1e-15, 1.1e-15]}, "kT = 5 eV": {"value": 7.8e-15, "with_the_methods'_highest_and_lowest_ionisation_energies": [7.8e-15, 7.9e-15]}, "kT = 10 eV": {"value": 4.1e-14, "with_the_methods'_highest_and_lowest_ionisation_energies": [4.1e-14, 4.1e-14]}}, "on_G₀W₀'s_levels": {"G₀W₀_levels_[binding_eV,kinetic_eV,electrons,make-up]": [[9.9, 128.6, 1, "98% V 3d"], [11.3, 41.1, 1, "66% H 1s, 31% V 3d"], [11.4, 35.0, 1, "72% H 1s, 25% V 3d"], [11.6, 44.9, 2, "60% H 1s, 38% V 3d"], [11.8, 55.5, 2, "50% H 1s, 47% V 3d"], [12.6, 13.9, 2, "62% H 1s, 34% V 4s"], [48.8, 74.2, 2, "99% V 3p", "DFT's"], [50.5, 74.6, 4, "99% V 3p", "DFT's"], [77.6, 40.9, 2, "97% V 3s", "DFT's"]], "BEB_cross_section_Å²": {"10 eV": 0.00233, "12 eV": 0.149, "15 eV": 1.18, "20 eV": 2.72, "30 eV": 4.52, "50 eV": 5.7, "70 eV": 5.93, "100 eV": 5.76, "200 eV": 4.63, "500 eV": 2.78, "1000 eV": 1.7}, "its_peak": {"eV": 71, "Å²": 5.93}, "BEB_rate_coefficient_for_Maxwellian_electrons_m³_per_s": {"kT = 2 eV": 1.5e-16, "kT = 3 eV": 1.4e-15, "kT = 5 eV": 9.3e-15, "kT = 10 eV": 4.6e-14}, "agreement": "Its first level, at 9.90 eV, is 5% above ωB97M-V's vertical ionisation energy. Its peak is 8% above that on Hartree–Fock's levels, and its rate at kT = 3 eV is 27% above theirs."}, "in_ωB97M-V": {"dipole_moment_D": 0.0, "mean_polarisability_Å³": 6.74}, "atoms_in_ωB97X-D3(BJ)_Å": "V 0.000 0.000 0.000; H 0.708 -1.409 -0.413; H 1.041 1.247 0.133; H -0.667 -0.007 1.487; H -1.081 0.169 -1.208", "run_times": ["ωB97X-D3(BJ) relaxations of a neutral species, with its vibrations, and its single points in four functionals and with spin–orbit coupling, and its ions at that structure, its Hartree–Fock orbitals and its dipole in small fields, in PySCF (5 atoms): 167 s on 4 vCPUs (AMD EPYC).", "ωB97X-D3(BJ) single points of a neutral and its cation, with the neutral's Hartree–Fock orbitals and G0W0 levels, in PySCF (5 atoms): 34 s on 4 vCPUs (Intel Xeon)."]}